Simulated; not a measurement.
{"formula": "UCr2Al20", "space_group": "Fd-3m", "property": "surface energy and work function", "of": {"face": "(1 0 0)", "terminations": ["half a plane of Al, with Al at 0.68 Å beneath it as cut", "half a plane of Al, with 2 Al at 0.24 Å beneath it as cut"]}, "method": {"name": "r²SCAN on a slab", "program": "dft", "known_error": "In our r²SCAN tests on four faces of Fe and Ni, work functions were 0.25 to 1.0 eV too low, and Fe's mean surface energy matched measurement; other magnets' are untested."}, "notes": ["The slab was started in the crystal's magnetic order, and no other was tried at the face.", "Its f electrons can settle in other orbitals than the crystal's, which isn't checked directly. In our tests that moved a metal's surface energy by about 0.1 J/m², and made an oxide's far too high.", "The surface stress is rough: in our test on one face of a metal, it went from 0.8 to 1.9 N/m with the mesh and the thickness.", "The moments are sizes, for each element's outermost atoms, however deep those lie. Each is within a sphere whose radius is about 0.4 of its atom's shortest bond, so a change in that bond at the face changes the value by that alone.", "The cut leaves half of one plane on each side, and a face that ends in a whole plane can have very different values.", "The slab's two sides differ, so its energy and stress are their means, and any pair of numbers is in the order of the terminations.", "The slab is bare and stoichiometric. A learned potential (PET-OMat) chose its cut and starting positions, from which r²SCAN relaxed it, with its middle held. A reconstruction may have been missed, and no other thickness was tried.", "The values leave out spin–orbit coupling.", "The remaining notes are on the crystal's structure and ground state.", "A partly filled 5f shell has several states in r²SCAN, and a calculation can end in one that is up to 0.1 eV per atom above the lowest, with another gap and another ranking of the magnetic orders. In our tests, r²SCAN's volumes for metals with moments on uranium ran from 4% too small to 7% too large.", "DFT can miss strong correlation in the 5f bands of uranium, so the real states at the Fermi level may be quite different.", "r²SCAN can give a metal moments that are too large, or that the real one lacks, and can choose the wrong order."], "caution": "Some of these results are doubtful; see the notes after them.", "values": {"mean_surface_energy_J_per_m2": 1.28, "work_function_eV": [4.38, 4.14], "mean_tensile_surface_stress_averaged_over_directions_N_per_m": 1.7, "outer_atoms_move_out_from_slab_middle_A": [{"Al": -0.02}, {"Al": -0.26}], "moment_within_spheres_of_topmost_atoms_μB": [{"Cr": 2.65, "U": 2.25}, {"Cr": 1.69, "U": 2.46}], "their_moment_within_spheres_in_the_crystal_μB": [{"Cr": 1.8, "U": 2.12}, {"Cr": 1.8, "U": 2.12}]}, "structure": {"origin_choice": 2, "cell": {"a": 14.32}, "sites": [["U", "8a", 0.125, 0.125, 0.125], ["Cr", "16d", 0.5, 0.5, 0.5], ["Al", "16c", 0, 0, 0], ["Al", "48f", 0.4889, 0.125, 0.125], ["Al", "96g", 0.0589, 0.0589, 0.3254]], "relaxed_in": "r²SCAN", "starting_structure": "a calculated one from the Materials Project", "slab": {"atoms": 92, "thickness_A": 14.3, "surface_cell": {"a": 10.13, "b": 10.13, "gamma": 90.0}}}, "ground_state": {"method": "r²SCAN", "program": "dft", "energy_above_hull_meV_per_atom": 0, "magnetic_order": "ferromagnetic"}, "notes_on_the_results": {"notes": ["Those differ slightly, which adds to the error of any difference between the runs, and can by itself fail a check.", "The final run, on a finer mesh than the relaxation's, leaves forces of up to 0.08 eV/Å, so the moves are rough.", "The cut breaks 39.0 Al–Al (2.68 to 3.06 Å), 7.8 Cr–Al (2.54 to 2.77 Å) and 7.8 U–Al (3.10 to 3.17 Å) bonds per nm², for the two new faces together.", "Another cut of this face gives 1.26 J/m², as the mean of its two sides.", "The remaining notes are on the crystal's structure and ground state.", "Learned potentials relaxed some other structures of this formula and put them higher, and DFT didn't calculate them, so one may still be lower.", "The ground state's moments on uranium are the spins alone, without the orbital moments that spin–orbit coupling brings. The real moments on uranium, and their order, may be quite different, and in many such metals they vanish."]}, "run_times": {"this_property": ["The learned potential PET-OMat, first guess at the structure, which DFT may not use (46 atoms): 7 s on 4 vCPUs (AMD EPYC).", "The learned potential PET-OMat, screening and relaxations of candidate slabs, 5 runs: from 8 s (at most 96 atoms) to 3.2 min (at most 200 atoms, 6 faces) on 16 vCPUs (Intel Xeon), summing to 6.7 min.", "r²SCAN relaxation in a fixed cell, 5 runs (spin-polarised, cell with vacuum): from 4.5 min to 14 min (both of those: 92 atoms, 16 k-points, 6 steps) on 16 vCPUs (Intel Xeon), summing to 45 min.", "r²SCAN single point, 8 runs (spin-polarised): from 3.4 min (92 atoms, 36 k-points, cell with vacuum) to 14 min (138 atoms, 24 k-points, cell with vacuum) on 16 vCPUs, summing to 61 min.", "r²SCAN relaxation in a fixed cell (92 atoms, 16 k-points, spin-polarised, cell with vacuum, 5 steps): 63 min on 16 vCPUs (Intel Xeon).", "r²SCAN single point (92 atoms, 36 k-points, spin-polarised, cell with vacuum): 61 min on 16 vCPUs (Intel Xeon).", "Together these used 63 vCPU-hours.", "These runs were for 6 cuts of its faces together."]}}